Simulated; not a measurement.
{"formula": "Rb6InP3S14", "space_group": "C2/c", "property": "point defect", "of": {"defect": "Rb vacancy", "site": ["Rb", "8f", 0.0932, 0.118, 0.0877]}, "method": {"name": "r²SCAN+rVV10 supercell at one k-point, searched from several starting structures in PBEsol, corrected for its size, and set against HSE06's band edges", "program": "VASP 6.6.1, with our DFT code for the band edges and the permittivity, and pydefect 0.10.1 for the correction", "known_error": "This sort of defect wasn't checked systematically, but donors' levels deeper than 0.1 eV were 0.4 eV from measured ones on average, and anion vacancies' 0.6 eV, and localised holes were up to 0.8 eV too deep; formation energies were 0.5 eV off for Schottky and Frenkel pairs, nearly all in halides, and a like calculation of neutral oxygen vacancies was 0.8 eV off."}, "notes": ["The remaining notes are on the crystal's structure and ground state.", "The gap in r²SCAN+rVV10 is typically 20 to 30% too narrow, by our tests."], "caution": "Some of these results are doubtful; see the notes after them.", "structure": {"cell": {"a": 19.552, "b": 10.961, "c": 12.952, "beta": 107.24}, "sites": [["Rb", "8f", 0.0932, 0.118, 0.0877], ["Rb", "8f", 0.1171, 0.3183, 0.4891], ["Rb", "8f", 0.215, 0.1143, 0.852], ["In", "4e", 0, 0.632, 0.25], ["P", "4e", 0, 0.943, 0.25], ["P", "8f", 0.1938, 0.4678, 0.8294], ["S", "8f", 0.0435, 0.1756, 0.66], ["S", "8f", 0.0428, 0.4803, 0.1288], ["S", "8f", 0.075, 0.0473, 0.3519], ["S", "8f", 0.1257, 0.3921, 0.239], ["S", "8f", 0.1302, 0.3747, 0.9052], ["S", "8f", 0.2325, 0.3621, 0.7343], ["S", "8f", 0.233, 0.0707, 0.5667]], "relaxed_in": "r²SCAN+rVV10", "starting_structure": "a measured one from the Crystallography Open Database"}, "values": {"host_band_gap_eV": 3.06, "stable_charges": [0, -1], "further_charges_may_be_stable": true, "transition_levels": [{"charges": "0/-1", "above_valence_band_eV": 0.89, "below_conduction_band_eV": 2.17, "kind": "hole localised at the defect"}], "formation_energy_with_fermi_level_at_valence_band_top_eV": {"0": 0.68, "-1": 1.58}, "formation_energy_with_fermi_level_in_mid_gap_eV": 0.05, "growth_for_these_energies": {"favours_the_defect": "most", "chemical_potentials_from_elements_at_0_K_eV": {"Rb": -2.96}, "in_equilibrium_with": ["elemental S", "solid Rb₂InP₂S₇ (structure by analogy)", "solid Rb₂P₂S₆ from the Materials Project"]}, "opposite_growth": {"chemical_potentials_from_elements_at_0_K_eV": {"Rb": -2.59}, "in_equilibrium_with": ["solid Rb₃PS₄ from the Materials Project", "solid RbInS₂ from the Materials Project"], "adds_to_formation_energy_eV": 0.37}, "unpaired_electrons": {"0": 1, "-1": 0}, "capture_of_a_carrier": {"charge_before": 0, "captures": "electron", "zero_phonon_line_eV": 2.17, "relaxation_energy_eV": 0.84, "mean_phonon_energy_meV": 38, "huang_rhys_factor": 22.0, "classical_barrier_to_nonradiative_capture_eV": 0.52, "emission_peak_if_radiative_eV": 1.33, "emission_width_at_300_K_eV": 0.53}}, "ground_state": {"method": "r²SCAN+rVV10", "program": "our DFT code", "energy_above_hull_meV_per_atom": 0, "magnetic_order": "none"}, "notes_on_the_results": {"notes": ["Charges from +3 to −1 were calculated, in a supercell of 48 atoms whose images lie 11.0 Å apart. There, at one mean-value k-point, away from Γ, VASP relaxed ten defect structures with PBEsol, and then, with r²SCAN+rVV10, the best at each charge that the defect held. A relaxation stops, often at its first step in the second functional, once it is predicted to gain under 4 meV more in the first or 8 meV in the second, and that gain is counted. One that runs out of steps may have up to 50 meV left. The size correction (after Kumagai and Oba) uses a static permittivity of 6.1 to 8.3 by axis. Of three sites it is on the one that is lowest at a charge of +1, by 0.09 and 0.20 eV in PBEsol. Its other charges were started only there, and on another site its levels may differ.", "Aligned by the mean electrostatic potential, HSE06's valence-band top lies 0.42 eV below r²SCAN+rVV10's, and its conduction-band bottom 0.24 eV above r²SCAN+rVV10's, whose gap is 2.40 eV with the supercell's settings. Unless it is said below, a deep level stays put while those edges move, so its depth changes by that edge's shift.", "At the level (0/−1) the hole is localised on a pair of S that were 3.29 Å apart. Its energy is taken from the orbital that it empties, in the distorted cell with that orbital filled, since r²SCAN would spread it out, and moves with the valence-band top from r²SCAN to HSE06. It isn't known whether the defect can turn positive, since no starting structure put a second hole into the first one's distortion.", "At a charge of −1, its 10 nearest S (at first 3.48 to 4.16 Å away) move by up to 0.2 Å outwards, and its 2 nearest P (at first 3.70 to 4.09 Å away) move about 0.1 Å outwards. At a charge of 0 the defect has the localised hole. It is shared by two S, which close from 3.29 to 2.92 Å and hold 48% and 42% of its orbital.", "At a charge of 0 the defect can capture an electron from the conduction-band bottom, which frees 2.17 eV. The atoms then move, by 3.9 amu^½ Å in mass-weighted distance, and give 0.84 eV to phonons, so the emission peaks at 1.33 eV. Of that relaxation, 0.19 eV is the correction for the cell's size, mostly for the ions' polarisation beyond it. The motion and its forces are only those within the cell. By the forces that set off that motion, the phonons' mean energy is 38 meV, and so the Huang–Rhys factor is 22. That makes the band 0.42 eV wide at half its height in the cold, and 0.53 eV at 300 K. The two states' parabolas cross 0.52 eV up, which is the classical barrier to capture without light. Any error in HSE06's gap passes into these energies. Stiff modes rule the phonons' mean energy, so the Huang–Rhys factor is a lower bound. The electron is taken from its band's edge, though by this method it first traps itself in this crystal, by 0.66 eV, which would lower the zero-phonon line by as much. In our tests in GaN, this method's emission peaks were 0.15 to 0.9 eV too low.", "By this method a hole also traps itself in the perfect crystal, by 0.35 eV, so no more than the rest of its depth binds it to the defect.", "With the Fermi level less than 1.48 eV below the conduction-band bottom its energy is below zero, so it would form until it had pushed the Fermi level back.", "HSE06 often makes so wide a gap too narrow, by a few tenths of an eV or, in the widest, by over 2 eV, so levels may lie further from one edge or both than is given, and one just inside the true gap may be missed. The edges' error also passes into the formation energies of charged states, and of those with a shallow or localised carrier."]}, "run_times": {"this_property": ["Our DFT code, r²SCAN single point, 2 runs (48 atoms): 12 s (15 k-points) and 24 s (30 k-points) on 16 vCPUs (AMD EPYC).", "Our DFT code, r²SCAN single point with band energies, 4 runs (48 atoms): from 16 s (15 k-points, bands at 6 k-points) to 37 s (18 k-points, bands at 4 k-points) on 16 vCPUs, summing to 1.8 min.", "Our DFT code, HSE06 single point with band energies (48 atoms, 4 k-points, bands at 1 k-point): 5.2 min on 32 vCPUs (Intel Xeon).", "Our DFT code, r²SCAN DFPT Γ-point phonons, permittivity and Born charges with their ground state (48 atoms, 15 k-points, further k-points of its own for the field's response): 9.5 min on 16 vCPUs (Intel Xeon).", "pydefect, finite-size charge corrections, 25 runs: 2 to 4 s each on 4 vCPUs (AMD EPYC), summing to 63 s.", "Its runs, timed or not, include those on the perfect crystal, and any on an element, but not those behind its hull of competing phases."]}}